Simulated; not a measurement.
{"formula": "RbLiMnBr4", "space_group": "P2_1/m", "property": "magnetic ground state among collinear orders", "method": {"name": "r²SCAN+U+rVV10 (U = 1.7 eV on Mn)", "program": "dft", "known_error": "On oxides and halides with a U in our tests, it told rightly whether a magnet has a net moment or is an antiferromagnet in 158 of 184, missed measured ordered moments by 0.3 μB on average, and gave an order to 10 of 11 that really have none. Its competing phases and elements may have used any of our builds. Put on one zero, their energies agreed within 0.13 meV per atom in nine of ten, but about one magnetic run in fifty ended in another state."}, "notes": ["The moments are spins alone, and a site's is that within a sphere whose radius is about 0.4 of its atom's shortest bond.", "A label such as Br2 counts that element's sites, in the structure's order.", "In our tests on five chlorides and bromides, the gap in r²SCAN with a U was up to 1.5 eV too narrow."], "caution": "Some of these results are doubtful; see the notes after them.", "structure": {"cell": {"a": 6.514, "b": 7.482, "c": 8.977, "beta": 103.58}, "sites": [["Rb", "2e", 0.2222, 0.25, 0.0717], ["Li", "2e", 0.3129, 0.25, 0.6639], ["Mn", "2e", 0.8102, 0.25, 0.6523], ["Br", "2e", 0.4837, 0.25, 0.4423], ["Br", "2e", 0.6433, 0.25, 0.8864], ["Br", "4f", 0.0763, 0.0004, 0.7199]], "relaxed_in": "r²SCAN+U+rVV10 (U = 1.7 eV on Mn)", "starting_structure": "a calculated one from the Alexandria database"}, "values": {"magnetic_order": "antiferromagnetic", "kind_of_order_is_decided_in_this_method": true, "net_moment_μB_per_formula_unit": 0.0, "site_moments_μB": {"Mn": [4.41, -4.41], "Br2": [0.03, -0.03]}, "list_of_orders": [{"order": "the ground state's order (spins opposed in all of the Mn–Mn pairs at 5.55 Å, all at 5.71 Å, none at 6.51 Å and all at 7.20 Å)", "energy_meV_per_magnetic_atom": -3.1}, {"order": "spins opposed in all of the Mn–Mn pairs at 5.55 Å, all at 5.71 Å, none at 6.51 Å and none at 7.20 Å", "energy_meV_per_magnetic_atom": -2.6}, {"order": "spins opposed in all of the Mn–Mn pairs at 5.55 Å, none at 5.71 Å, all at 6.51 Å and all at 7.20 Å", "energy_meV_per_magnetic_atom": -2.1}, {"order": "spins opposed in half of the Mn–Mn pairs at 5.55 Å, half at 5.71 Å, all at 6.51 Å and half at 7.20 Å", "energy_meV_per_magnetic_atom": -1.8}, {"order": "parallel spins", "energy_meV_per_magnetic_atom": 0}]}, "ground_state": {"method": "r²SCAN+U+rVV10", "program": "dft", "energy_above_hull_meV_per_atom": 65}, "notes_on_the_results": {"notes": ["By their coarse meshes of k-points, the list's energies can be several meV off.", "Spins are opposed in all of the Mn–Mn pairs at 5.55 Å and in all at 5.71 Å. The spins form alternating (010) layers, 3.7 Å apart.", "This is the lowest state found from 15 collinear starts. The list's distances and energies, per Mn, are from rougher runs with fewer k-points, on the structure relaxed from parallel spins. With the full k-points, and relaxed only where that promised a gain, this state lies 3.1 meV per Mn below parallel spins. Relaxing this order promised next to no gain, so its structure is the one to which the parallel start relaxed. The list leaves out further states, from −1.8 up."]}}